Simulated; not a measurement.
{"title": "On fluorinated α-Al₂O₃(0001), with 10.2 F per nm², BBr₃ hands one Br to one Al atom, and leaves with one of the surface's halogen atoms", "sort": "barrier of a ligand exchange", "process": "A model of a step in thermal atomic layer etching. Materials and reagents are varied systematically, so this pair needn't be a known or workable etch.", "equation": "F* + BBr₃ → Br* + BFBr₂", "notation": "A star marks what is bound to the surface. Each gas is the one written molecule, though some would condense or form dimers, as those of Al and Ga do strongly.", "surface": "fluorinated α-Al₂O₃(0001), with 10.2 F per nm². The reacting atom is one of the top Al atoms, chosen for its bonds to F. It starts with 2 O and 2 F as neighbours, of which 1 F is terminal. Only paths that hand the ligand to that atom were searched.", "series": [{"series": "On fluorides and fluorinated surfaces, BBr₃ hands one Br to a metal atom, and leaves with one of the surface's halogen atoms", "what_changes": "the surface", "here": "fluorinated α-Al₂O₃(0001), with 10.2 F per nm²"}, {"series": "On surfaces of Al₂O₃ that end in a halide, BBr₃ hands one Br to a metal atom, and leaves with one of the surface's halogen atoms", "what_changes": "the face or the site", "here": "fluorinated α-Al₂O₃(0001), with 10.2 F per nm²"}, {"series": "On fluorinated α-Al₂O₃(0001), with 10.2 F per nm², a reagent hands one Br to one Al atom, and leaves with one of the surface's halogen atoms", "what_changes": "the reagent", "here": "BBr₃"}, {"series": "On fluorinated α-Al₂O₃(0001), with 10.2 F per nm², BL₃ hands one L to one Al atom, and leaves with one of the surface's halogen atoms", "what_changes": "the ligand L", "here": "Br"}], "method": {"slab": "The slab was cut from the bulk crystal, with 4 Al–O₃–Al layers, of which the lowest is held. Some of the top layer's O were each exchanged for two F, at places that were sought with the learned potential PET-MAD and ranked in r²SCAN+rVV10. Its back has the same ending, which is held too. For this record DFT relaxed all but the 42 held atoms of the slab's 154 (Al₅₆O₇₀F₂₈), in a periodic cell of 12.58 by 12.58 Å at 120° (1.37 nm²) that is 27.5 Å high.", "dft": "Plane-wave PAW DFT, with a cutoff of 570 eV (around which the plane waves fade out), the Γ point alone, Gaussian smearing of 0.02 eV and a dipole correction. Each gas is one molecule in a box, at the same cutoff. Structures were converged on r²SCAN+rVV10's own forces, to 0.03 eV/Å unless a doubt says otherwise, by our optimiser, in which a learned potential only chooses the next point. Each energy is then a single point with a search for lower electronic states, magnetic ones included. The values in HSE06-D3(BJ), rev-vdW-DF2, RPBE and ωB97M-V are such single points on r²SCAN+rVV10's structures, and not those methods' own minima or saddles. RPBE has no dispersion term, so can put a state that dispersion binds, as it does a large adsorbed molecule, far too high.", "search": "Paths were searched with the potential PET-MAD (PET-MAD-S 1.6, learned from r²SCAN without spin), with D3(BJ) added. From 45 choices of reacting atoms it relaxed 224 poses with the bonds half made, tried to climb from 36 of them to saddles, and drove the bonds from 20 other starts, and found 40 paths, repeats included. The choices were of these sorts: B goes to a terminal F of the same Al atom; B goes to a terminal F that isn't bonded to that Al atom; B goes to a bridging F of the same Al atom; B goes to a bridging F that isn't bonded to that Al atom. 2 of the lowest paths were then tried in DFT. The record gives one that runs downhill from the gas if there is one, and otherwise the lowest, preferring those without side reactions. A lower path, or another reaction altogether, may exist. Where a path's products lie above its saddle, it was ranked mostly by their energy in the potential. The chosen path began with the reagent's centre already on the anion, so DFT also sought the way there, by drawing that bond apart. The potential also searched for deeper bound states, from about 30 starts in which the ligand had already passed. In r²SCAN+rVV10, none had a rise to the products over 0.1 eV above the path's largest.", "zero_point_terms": "They are harmonic, from the vibrations of 9 atoms at and around the reacting bonds, with all the others held.", "warnings": "The optimiser's points go through the program's interface for dynamics, which can warn of a trajectory's energy whenever the search jumps to an unrelated structure. A real change of electronic state at a given structure shows against its single point, and is then listed as a doubt."}, "known_errors": ["This sort missed our check against the temperatures at which chlorosilanes begin to exchange Cl for F on fluoride powders, which tests only an order. Over 14 cases, the path's highest point over the free reagent in r²SCAN+rVV10 put 16 of 22 like pairs (73%) in the measured order, where the mark was 75% and chance gives 50%. No other reagent or sort of surface was tested. Si(CH₃)₄, which doesn't react, lay above SiCl₄ on 5 of the 5 fluorides that have both values, where the mark was 5 of 6. No single step's measured barrier was found.", "A search with twice the effort and another seed led DFT to a highest saddle or a product over 0.1 eV lower in 8 of 28 repeated cases (by up to 1.19 eV), and to another sort of outcome in 3. On bare oxides alone, it found a lower one in 4 of 7. A finer k-mesh changed 14 cases' energies by 0.003 eV on average (0.4% of their mean size), and by at most 0.01.", "Molecules and crystals passed our check of the changes between like cases, against measured or tabulated enthalpies, which include the vibrations that these energies lack. r²SCAN+rVV10's mean errors, with their shares of the enthalpies' mean size, were 0.17 eV (5%) for 19 sublimations of halides, 0.10 eV (9%) for 13 gaseous dimers and adducts, 0.31 eV (33%) for 9 gas reactions that each exchange two to four F for Cl (half of it from InF₃ alone) and 0.33 eV (35%) for 4 reactions that form gaseous acetylacetonates. In the first two groups its values mostly lie above the enthalpies. On r²SCAN+rVV10's structures the four shares were 4, 8, 50 and 52% in HSE06-D3(BJ); 11, 10, 39 and 46% in rev-vdW-DF2; 43, 42, 41 and 53% in RPBE; 4, 5, 35 and 24% in ωB97M-V.", "Energies are electronic ones, extrapolated to no smearing, with no zero-point, thermal or entropy terms and no spin–orbit coupling. They hold for this slab and coverage, and the slab's size wasn't varied for this case."], "doubts": ["Some of these results are doubtful; see the notes after them."], "reacting_bonds": {"site_and_mechanism": "B goes to a terminal F of the same Al atom", "bonds_to_form": ["Br157–Al144", "B155–F153"], "bonds_to_break": ["B155–Br157"], "bonds_free_to_break_or_stay": ["F153–Al144"]}, "outcome": "No barrier was found along this path. DFT followed it downhill to the reacted state. It starts 0.57 eV below the reactants apart, with the gas's nearest atom 1.5 Å from one of the surface's. That took a rough scan of the bonds' lengths out of a shallow minimum, which rose by no more than 0.06 eV. The step's largest rise is from the path's end to the products apart.", "values": [{"quantity": "barrier from the path's start to its end", "definition": "No saddle was found, in r²SCAN+rVV10. The other methods didn't test that.", "eV": {"r²SCAN+rVV10": 0.0}}, {"quantity": "largest rise", "definition": "Each method's own largest rise from one state to a later one, between the reactants and the products, among the states that it calculated. In r²SCAN+rVV10 it's from the path's end to the products apart.", "eV": {"r²SCAN+rVV10": 0.49, "HSE06-D3(BJ)": 0.44, "rev-vdW-DF2": 0.31, "RPBE": 0.6, "ωB97M-V": 0.49}, "agreement": "The slab's 4 methods with dispersion span 0.18 eV, or 37% of r²SCAN+rVV10's value.", "zero_point_term_to_add_eV": {"r²SCAN+rVV10": -0.02}}, {"quantity": "adsorption energy", "definition": "The energy of the path's start less that of the reactants apart. It's negative where the gas binds. That state is a chemically bound adduct, with B155–F153 formed. Only places near the reacting sites were searched.", "eV": {"r²SCAN+rVV10": -0.57, "HSE06-D3(BJ)": -0.65, "rev-vdW-DF2": -0.36, "RPBE": 0.6, "ωB97M-V": -0.61}, "agreement": "The slab's 4 methods with dispersion agree on the sign, and span 0.29 eV, or 51% of r²SCAN+rVV10's value. RPBE, without dispersion, has the opposite sign to r²SCAN+rVV10.", "zero_point_term_to_add_eV": {"r²SCAN+rVV10": 0.01}}, {"quantity": "reaction energy", "definition": "The energy of the products apart less that of the reactants apart. It's negative where the step releases energy. The surface after was relaxed from this path's end, and may not be in its lowest form.", "eV": {"r²SCAN+rVV10": -0.49, "HSE06-D3(BJ)": -0.58, "rev-vdW-DF2": -0.44, "RPBE": -0.35, "ωB97M-V": -0.55}, "agreement": "The slab's 4 methods with dispersion agree on the sign, and span 0.14 eV, or 29% of r²SCAN+rVV10's value. RPBE, without dispersion, has the same sign as r²SCAN+rVV10.", "zero_point_term_to_add_eV": {"r²SCAN+rVV10": 0.01}}, {"quantity": "reaction energy before anything leaves", "definition": "The energy of the path's end less that of the reactants apart.", "eV": {"r²SCAN+rVV10": -0.99, "HSE06-D3(BJ)": -1.02, "rev-vdW-DF2": -0.74, "RPBE": 0.1, "ωB97M-V": -1.04}, "agreement": "The slab's 4 methods with dispersion agree on the sign, and span 0.30 eV, or 30% of r²SCAN+rVV10's value. RPBE, without dispersion, has the opposite sign to r²SCAN+rVV10.", "zero_point_term_to_add_eV": {"r²SCAN+rVV10": 0.03}}, {"quantity": "desorption energy of what leaves", "definition": "The energy of the products apart less that of the path's end. It includes the surface's relaxation afterwards, and no barrier to it was searched for.", "eV": {"r²SCAN+rVV10": 0.49, "HSE06-D3(BJ)": 0.44, "rev-vdW-DF2": 0.31, "RPBE": -0.45, "ωB97M-V": 0.49}, "agreement": "The slab's 4 methods with dispersion agree on the sign, and span 0.18 eV, or 37% of r²SCAN+rVV10's value. RPBE, without dispersion, has the opposite sign to r²SCAN+rVV10.", "zero_point_term_to_add_eV": {"r²SCAN+rVV10": -0.02}}], "notes": ["The bond B155–F153 is already made at the path's start, so the reagent is chemically bound there. Any barrier on the way into that adduct is unknown.", "DFT also converged a saddle of a proposed path, at -0.51 eV from the reactants apart, which isn't on the path that is given."], "states": {"about": "All of these are r²SCAN+rVV10's, unless a key names another method. An atom's number is its place in the cell, and a bonded neighbour is any atom within about 1.3 times the sum of the covalent radii, which at a saddle can be a mere contact. Energies count from the surface before the step, with any arriving gas far away. Stiff vibrations are the harmonic ones above 1300 cm⁻¹, of the atoms around the reacting bonds alone. A slab's gap and edges are those of the whole thin slab at its k-points, surface states and underside included, so they aren't the material's own. Where a molecule has no bound empty level, its LUMO is a state of its box. The dipole is the whole cell's, and is positive where its positive end is on top.", "in_order": [{"state": "the surface before the step", "is": "a minimum", "lengths_Å": {"F153–Al144": 1.63}, "bonded_neighbours_Å": {"Al144": "F153 1.63, F137 1.87, O130 1.75, O125 1.75", "F153": "Al144 1.63"}, "bader_charges_e": {"Al144": 2.6, "F153": -0.86}, "gap_eV": {"r²SCAN+rVV10": 6.53, "HSE06-D3(BJ)": 7.62}, "band_edges_from_the_vacuum_eV": {"r²SCAN+rVV10": {"highest_filled": -10.26, "lowest_empty": -3.73}, "HSE06-D3(BJ)": {"highest_filled": -11.18, "lowest_empty": -3.56}}, "dipole_e_Å": -0.01}, {"state": "the arriving gas", "is": "a molecule of BBr₃", "lengths_Å": {"B155–Br157": 1.9}, "bonded_neighbours_Å": {"B155": "Br158 1.90, Br156 1.90, Br157 1.90", "Br157": "B155 1.90"}, "bader_charges_e": {"B155": 1.73, "Br157": -0.58}, "homo_lumo_gap_eV": {"r²SCAN+rVV10": 4.63, "HSE06-D3(BJ)": 5.41}}, {"state": "the path's start", "is": "a minimum", "energy_eV": -0.57, "lengths_Å": {"Br157–Al144": 2.43, "B155–F153": 1.5, "B155–Br157": 2.19, "F153–Al144": 1.87}, "bonded_neighbours_Å": {"Al144": "O125 1.75, O130 1.77, F153 1.87, F137 1.97, Br157 2.43", "F153": "B155 1.50, Al144 1.87", "B155": "F153 1.50, Br156 1.91, Br158 1.95, Br157 2.19", "Br157": "B155 2.19, Al144 2.43"}, "bader_charges_e": {"Al144": 2.58, "F153": -0.91, "B155": 1.78, "Br157": -0.58, "sum over the atoms from the gas": 0.1}, "gap_eV": {"r²SCAN+rVV10": 4.7, "HSE06-D3(BJ)": 5.42}, "dipole_e_Å": 0.37}, {"state": "the path's end", "is": "a minimum", "energy_eV": -0.99, "lengths_Å": {"Br157–Al144": 2.22, "B155–F153": 1.39, "B155–Br157": 3.48, "F153–Al144": 3.51}, "bonded_neighbours_Å": {"Al144": "O130 1.75, O125 1.75, F137 1.87, Br157 2.22", "F153": "B155 1.39, Al147 2.04", "B155": "F153 1.39, Br158 1.87, Br156 1.87", "Br157": "Al144 2.22"}, "bader_charges_e": {"Al144": 2.54, "F153": -0.9, "B155": 2.0, "Br157": -0.78}, "gap_eV": {"r²SCAN+rVV10": 5.22, "HSE06-D3(BJ)": 5.99}, "dipole_e_Å": 0.63, "other_bonds_since_the_reactants": "Al147–F153 formed"}, {"state": "the surface after the step", "is": "a minimum", "lengths_Å": {"Br157–Al144": 2.21}, "bonded_neighbours_Å": {"Al144": "O130 1.76, O125 1.76, F137 1.89, Br157 2.21", "Br157": "Al144 2.21"}, "bader_charges_e": {"Al144": 2.54, "Br157": -0.77}, "gap_eV": {"r²SCAN+rVV10": 5.27, "HSE06-D3(BJ)": 6.02}, "band_edges_from_the_vacuum_eV": {"r²SCAN+rVV10": {"highest_filled": -8.82, "lowest_empty": -3.55}, "HSE06-D3(BJ)": {"highest_filled": -9.38, "lowest_empty": -3.37}}, "dipole_e_Å": 0.13}, {"state": "the leaving gas", "is": "a molecule of BBr₂F", "lengths_Å": {"B155–F153": 1.31}, "stiff_vibrations_per_cm": [1314], "bonded_neighbours_Å": {"F153": "B155 1.31", "B155": "F153 1.31, Br156 1.90, Br158 1.90"}, "bader_charges_e": {"F153": -0.84, "B155": 2.03}, "homo_lumo_gap_eV": {"r²SCAN+rVV10": 5.66, "HSE06-D3(BJ)": 6.46}}]}, "structures": {"about": "Positions in Å of the reacting groups and the atoms that hold them, with the vacuum along +z. The minima and saddles are r²SCAN+rVV10's. The slab is periodic in its plane, so two bonded atoms may be printed a cell apart.", "the path's start": "O125 6.87 0.41 14.73; O130 4.09 0.00 14.75; F137 5.03 2.54 14.77; Al144 5.41 0.80 15.62; Al147 4.46 5.53 15.52; F153 6.10 1.99 16.88; B155 5.47 1.64 18.19; Br156 6.65 1.95 19.66; Br157 5.30 -0.48 17.68; Br158 3.67 2.40 18.16", "the path's end": "O125 6.86 0.42 14.72; O130 4.07 -0.04 14.75; F137 5.05 2.54 14.81; Al144 5.37 0.84 15.53; Al147 4.47 5.50 15.60; F153 4.69 3.98 16.95; B155 4.69 4.26 18.31; Br156 6.35 4.65 19.08; Br157 5.39 0.90 17.75; Br158 3.05 4.10 19.19"}, "notes_on_the_results": {"doubts": ["The scan of the way into the adduct rose to about the highest given state's energy or above, and the way in from beyond its end wasn't calculated. So a higher saddle further out isn't ruled out."]}, "run_times": ["search for a molecule's low forms with the learned potential OrbMol-v2, 2 runs (4 atoms): 11 to 13 s each on 8 vCPUs (AMD EPYC).", "search for the step's paths with the learned potential PET-MAD and D3(BJ) (158 atoms): 6,776 s on 16 vCPUs (AMD EPYC).", "r²SCAN+rVV10 relaxation, with the learned potential PET-MAD choosing the steps, 11 runs (154 to 158 atoms): 126 to 509 s each on 16 vCPUs (AMD EPYC, Intel Xeon).", "r²SCAN+rVV10 single point, with a search for lower electronic states, 12 runs (154 to 158 atoms): 59 to 180 s each on 16 vCPUs (AMD EPYC, Intel Xeon, Intel Xeon Platinum 8488C).", "r²SCAN+rVV10 relaxation of a molecule in the DFT code, with the learned potential PET-MAD choosing the steps, 3 runs (4 atoms): 14 to 41 s each on 8 vCPUs (AMD EPYC).", "r²SCAN+rVV10 single point of a molecule in the DFT code, with a search for lower electronic states, 5 runs (4 atoms): 17 to 60 s each on 8 vCPUs (AMD EPYC, AMD EPYC 9755).", "r²SCAN+rVV10 search for saddles and their ends in the DFT code, with the learned potential PET-MAD choosing the steps, 2 runs (158 atoms): 664 to 5,002 s each on 16 vCPUs (AMD EPYC, Intel Xeon).", "rev-vdW-DF2 single point of a molecule in the DFT code, with a search for lower electronic states, 4 runs (4 atoms): 21 to 47 s each on 8 vCPUs (AMD EPYC, Intel Xeon).", "RPBE single point of a molecule in the DFT code, with a search for lower electronic states, 4 runs (4 atoms): 10 to 20 s each on 8 vCPUs (AMD EPYC).", "HSE06-D3(BJ) single point of a molecule in the DFT code, with a search for lower electronic states, 3 runs (4 atoms): 32 to 46 s each on 8 vCPUs (AMD EPYC, Intel Xeon).", "ωB97M-V single point of a molecule in the DFT code, with a search for lower electronic states, 3 runs (4 atoms): 78 to 163 s each on 8 vCPUs (AMD EPYC, Intel Xeon).", "rev-vdW-DF2 single point, with a search for lower electronic states, 3 runs (154 atoms): 57 to 78 s each on 16 vCPUs (AMD EPYC, AMD EPYC 9755, Intel Xeon).", "RPBE single point, with a search for lower electronic states, 3 runs (154 atoms): 25 to 54 s each on 16 vCPUs (AMD EPYC, Intel Xeon 6975P-C).", "HSE06-D3(BJ) single point, with a search for lower electronic states, 2 runs (154 atoms): 15 to 18 s each on one H200.", "ωB97M-V single point, with a search for lower electronic states, 2 runs (154 atoms): 22 to 31 s each on one H200.", "rev-vdW-DF2 single points on 3 structures in the DFT code, with a search for lower electronic states (158 atoms): 375 s on 16 vCPUs (AMD EPYC 9755).", "RPBE single points on 3 structures in the DFT code, with a search for lower electronic states (158 atoms): 195 s on 16 vCPUs (Intel Xeon Platinum 8488C).", "HSE06-D3(BJ) single points on 3 structures in the DFT code, with a search for lower electronic states (158 atoms): 50 s on one H100.", "ωB97M-V single points on 3 structures in the DFT code, with a search for lower electronic states (158 atoms): 89 s on one H100.", "r²SCAN+rVV10 force constants by finite differences in the DFT code, 4 runs (154 to 158 atoms): 233 to 821 s each on 16 vCPUs (AMD EPYC, AMD EPYC 9755, Intel Xeon 6975P-C).", "r²SCAN+rVV10 force constants by finite differences in the DFT code, 2 runs (4 atoms): 119 to 142 s each on 8 vCPUs (AMD EPYC, Intel Xeon).", "search for bound states with the learned potential PET-MAD and D3(BJ) (158 atoms): 317 s on 16 vCPUs (AMD EPYC).", "search for low forms with the learned potential PET-MAD and D3(BJ) (154 atoms): 1,922 s on 16 vCPUs (AMD EPYC).", "HSE06-D3(BJ) single point, with a search for lower electronic states (154 atoms): 15 s on one H100.", "ωB97M-V single point, with a search for lower electronic states (154 atoms): 29 s on one H100.", "r²SCAN+rVV10 relaxation of a molecule in the DFT code, with the learned potential OrbMol-v2 choosing the steps, 2 runs (4 atoms): 14 to 15 s each on 16 vCPUs (AMD EPYC).", "HSE06-D3(BJ) single point of a molecule in the DFT code, with a search for lower electronic states (4 atoms): 11 s on one H200.", "ωB97M-V single point of a molecule in the DFT code, with a search for lower electronic states (4 atoms): 12 s on one H200."]}